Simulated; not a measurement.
{"formula": "Na6IrO6", "space_group": "R-3", "property": "Mössbauer parameters", "of": {"nucleus": "193Ir"}, "method": {"name": "r²SCAN", "program": "dft", "known_error": "These runs use the DFT code's usual PAW data, as the ground state did."}, "notes": ["The hyperfine field rests on the calculated magnetic order, leaves out its orbital and dipolar parts, which can be as large, and isn't given as a value. It has hardly been tested at this nucleus, and may be several times off.", "Spin–orbit coupling is left out, which can move the gradients at and beside Ir. In our tests it moved some heavy elements' by next to nothing, and Bi's in Bi₂Se₃ by over half.", "The gradients are those of the magnetic state, whose order, uneven filling of the orbitals or slight distortion can give a site a gradient or an asymmetry that the structure's symmetry forbids.", "The gradient at Ir depends on how its open d shell is filled, which spin–orbit coupling, left out here, can change. In our tests on four salts of Fe with nearly degenerate d orbitals, the splittings were mostly 1.6 to 3 times too large.", "The remaining notes are on the crystal's structure and ground state.", "With spin–orbit coupling a gap in r²SCAN is usually too narrow, so it needn't be nearer the real one than the gap without.", "The magnetic orders were compared without spin–orbit coupling, which is strong on Ir, and can change which is lowest.", "r²SCAN can choose the wrong magnetic order, or give one to a crystal that really has none."], "caution": "The crystal's structure or ground state is in some doubt; see the notes after the results.", "structure": {"cell": {"a": 8.842, "c": 7.336}, "sites": [["Na", "18f", 0.0483, 0.2617, 0.6696], ["Ir", "3a", 0, 0, 0], ["O", "18f", 0.0448, 0.1982, 0.1567]], "relaxed_in": "r²SCAN", "starting_structure": "a guess, made by putting other elements into another crystal's structure, and relaxing or resizing it with learned potentials"}, "values": {"sites": {"Ir": {"isomer_shift_mm_per_s": 0.79, "quadrupole_splitting_mm_per_s": 0.0, "Vzz_1e21_V_per_m2": 0.026, "asymmetry": 0, "Vzz_axis": "along c", "contact_hyperfine_field_T": null}}}, "ground_state": {"method": "r²SCAN", "program": "dft", "energy_above_hull_meV_per_atom": 0, "magnetic_order": "antiferromagnetic"}, "notes_on_the_results": {"notes": ["The parameters are for atoms at rest. Velocities are for the γ ray of 73 keV. The splitting has the sign of eQVzz, for the ground level's tabulated quadrupole moment Q of +751 mb (Stone, IAEA, INDC(NDS)-0833, 2021).", "At Ir the calculation gives a contact hyperfine field of size 89.1 T.", "By Löwdin's projections in the DFT code, Ir's d orbitals hold 6.55 electrons, and dxy + dx²−y² − (dxz + dyz)/2 − dz² is +0.03, with z along the axis of Vzz. These counts move charge from anions to cations, so they compare only between sites with like neighbours, and to about 0.03 electron. A positive imbalance makes Vzz more positive, but uneven p orbitals, which aren't counted, often outweigh it.", "The isomer shift is against Ir metal, from the density at the nucleus by a straight line that is fitted to the measured shifts of 7 sites. So few sites make the known error itself unsure, and five of them are complex ions, which we calculated in salts of our own choice.", "The remaining notes are on the crystal's structure and ground state.", "Without a U, the gap in r²SCAN of a compound with moments on an open d shell can be several times too narrow."]}, "run_times": {"this_property": ["r²SCAN single point with electric field gradients (26 atoms, 162 k-points, spin-polarised): 72 s on 4 vCPUs (Intel Xeon).", "r²SCAN single point (26 atoms, 162 k-points, spin-polarised): 30 s on 16 vCPUs (Intel Xeon).", "Together these used 13 vCPU-minutes."]}}